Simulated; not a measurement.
{"series": "Core levels after adsorption of N on the bare (100) faces of cubic nitrides and carbides", "what_changes": "the compound", "about": "These values are gathered from the members' own records, and the series may have further members that aren't given here. A pair of members is compared in the methods that have both. The methods disagree on it if two put it in opposite orders, each by more than any stated margin, and it's otherwise too close to tell if one is within that margin. Signs are counted likewise. A percentage is null where the mean size is within the margin. Agreement between methods doesn't show that they're right.", "quantities": [{"quantity": "N 1s binding energy from the Fermi level, in eV", "methods_and_checks": ["Plane-wave PAW DFT in VASP 6.6.1, as the difference of total energies with and without a core hole, corrected on a surface for the hole's periodic images. Each functional takes the same structure, which r²SCAN+rVV10 in our DFT code relaxed, mostly from a learned potential's proposal. Each element's binding energies are tied to one measured line, so the functionals' agreement on their size shows little, and it's their changes between members that test them. The runs have a frozen core, and on our test molecules r²SCAN's 2p shifts of Al, Si, P and S were on average 6 to 7% larger than all-electron PySCF's, by up to 0.6 eV, and some metals' were off by as large a share or more. A small shift whose initial- and final-state parts nearly cancel can be off by a larger one. A member with unlike atoms of an element gives the sort that its note names. Unless the quantity names an element, that atom can be of another element from one member to the next, as the one that binds comes first. Outside metals each face has its own zero, its vacuum level, so a change of binding energy between faces includes that of their potentials, and spectra wouldn't show it as it stands. Members can differ in their site and coverage, and their own records have the known errors."], "members": [{"member": "bare TiN(100)", "note": "1s of N, bonded to N and 5 Ti of the surface; its sort is unchecked against measurements", "r²SCAN": 398.35, "RPBE": 398.34, "PBEsol": 398.56}, {"member": "bare cubic TaN(100), distorted", "note": "1s of N, bonded to Ta of the surface; its own record has a doubt; its sort is unchecked against measurements. Here the slab is probably too thin or too distorted, so Ta's lines may be off by 0.8 eV, which can be most of a shift, and others are less sure.", "r²SCAN": 394.87, "RPBE": 394.87, "PBEsol": 395.02}], "agreement": {"margin": 0.1, "all methods": {"on_each_member's_sign": {"agree": 2, "disagree": 0}, "on_each_pair's_order": {"agree": 1, "disagree": 0}}, "RPBE against r²SCAN": {"on_each_member's_sign": {"agree": 2, "disagree": 0}, "on_each_pair's_order": {"agree": 1, "disagree": 0}, "mean_difference": -0.005, "mean_absolute_difference_as_percent_of_the_mean_size": 0.0, "mean_absolute_difference_in_changes_between_members_as_percent_of_their_mean_size": 0.3}, "PBEsol against r²SCAN": {"on_each_member's_sign": {"agree": 2, "disagree": 0}, "on_each_pair's_order": {"agree": 1, "disagree": 0}, "mean_difference": 0.18, "mean_absolute_difference_as_percent_of_the_mean_size": 0.0, "mean_absolute_difference_in_changes_between_members_as_percent_of_their_mean_size": 1.7}}}, {"quantity": "shift from the substrate's own line, of a surface atom that the species has changed, in eV", "methods_and_checks": ["Plane-wave PAW DFT in VASP 6.6.1, as the difference of total energies with and without a core hole, corrected on a surface for the hole's periodic images. Each functional takes the same structure, which r²SCAN+rVV10 in our DFT code relaxed, mostly from a learned potential's proposal. Each element's binding energies are tied to one measured line, so the functionals' agreement on their size shows little, and it's their changes between members that test them. The runs have a frozen core, and on our test molecules r²SCAN's 2p shifts of Al, Si, P and S were on average 6 to 7% larger than all-electron PySCF's, by up to 0.6 eV, and some metals' were off by as large a share or more. A small shift whose initial- and final-state parts nearly cancel can be off by a larger one. A member with unlike atoms of an element gives the sort that its note names. Unless the quantity names an element, that atom can be of another element from one member to the next, as the one that binds comes first. Outside metals each face has its own zero, its vacuum level, so a change of binding energy between faces includes that of their potentials, and spectra wouldn't show it as it stands. Members can differ in their site and coverage, and their own records have the known errors."], "members": [{"member": "bare TiN(100)", "note": "2p3/2 of surface Ti bonded to 4 N, and to N of the species; its sort is unchecked against measurements", "r²SCAN": -0.08, "RPBE": -0.1, "PBEsol": -0.11}, {"member": "bare cubic TaN(100), distorted", "note": "4f7/2 of surface Ta bonded to 5 N, and to N of the species; its own record has a doubt; its sort is unchecked against measurements. Here the slab is probably too thin or too distorted, so Ta's lines may be off by 0.8 eV, which can be most of a shift, and others are less sure.", "r²SCAN": -0.89, "RPBE": -1.02, "PBEsol": -1.07}], "agreement": {"margin": 0.1, "all methods": {"on_each_member's_sign": {"agree": 1, "disagree": 0, "too_close_to_tell": 1}, "on_each_pair's_order": {"agree": 1, "disagree": 0}}, "RPBE against r²SCAN": {"on_each_member's_sign": {"agree": 1, "disagree": 0, "too_close_to_tell": 1}, "on_each_pair's_order": {"agree": 1, "disagree": 0}, "mean_difference": -0.075, "mean_absolute_difference_as_percent_of_the_mean_size": 15.5, "mean_absolute_difference_in_changes_between_members_as_percent_of_their_mean_size": 13.6}, "PBEsol against r²SCAN": {"on_each_member's_sign": {"agree": 1, "disagree": 0, "too_close_to_tell": 1}, "on_each_pair's_order": {"agree": 1, "disagree": 0}, "mean_difference": -0.105, "mean_absolute_difference_as_percent_of_the_mean_size": 21.6, "mean_absolute_difference_in_changes_between_members_as_percent_of_their_mean_size": 18.5}}}]}